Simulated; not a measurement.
{"fragment": "O", "formula": "O", "covered_by": "acac*, 4 in the cell, or 2.3 a nm²", "abbreviations": {"acac": "acetylacetonate, C5H7O2"}, "face": "Mo(110)", "about": "Part of a network of reactions for the thermal atomic layer deposition of Mo on itself. The slab was cut from the crystal at rev-vdW-DF2's lattice (a = 3.149 Å), and is 6.7 Å thick, with its lowest 50% of atoms held. In rev-vdW-DF2's tests of this slab with Cl, CO and an adatom, a finer k-mesh than the energies' moved an energy of adsorption by up to 0.03 eV (1.5%), a wider cell (where the site was the same) by 0.02 eV (0.8%), and more held layers by 0.02 eV (0.9%), where the percentages are of those energies' mean size. ", "method": "Plane-wave PAW DFT in our DFT code. rev-vdW-DF2 made the structures and vibrations, from starts that learned potentials proposed, and r²SCAN+rVV10, optB88-vdW and RPBE are single points on those structures. optB88-vdW is close kin to rev-vdW-DF2, so their agreement shows little. RPBE has no dispersion, so it binds large fragments too weakly, to the slab and to each other. A star marks what is adsorbed. Energies are electronic, with no zero-point energy unless they say so. PET-MAD ran with D3 dispersion. The slab is Mo100, with its lowest 50 atoms held, in a cell of 1.75 nm² by 25 Å, with a dipole correction. Its k-mesh is 2×2 shifted for structures and 3×3 for energies, which are extrapolated from a Gaussian smearing of 0.2 eV. Each energy had a search for lower electronic states. rev-vdW-DF2's also tested for a magnet, and the other methods have spin only where it found one. In a bond or a structure the slab's atoms are marked (s) and the layer's (l), and z is from the slab's highest atom under the layer alone. Atoms count as bonded within 1.22 times the sum of their covalent radii plus 0.1 Å, and hollows of different stacking aren't told apart. Wavenumbers are with the slab held still, so by the reduced mass the stretch of a bond to one of its atoms is too low, by up to about half where that atom is much the lighter. The layer is held still too, so the stretch of a heavy atom's bond to one of its light atoms can be several times too low. The layer's copies are spectators, and whatever the equation names is added to them. Every structure has that same count, which stay whole on the slab but are arranged anew, and its energy is taken against the layer alone, as its own search arranged it, which needn't be the lowest way. What is added can squeeze the spectators into the rest of a small cell, which can cost more than on a wide face at this coverage. Only a metal atom that is added, bare or in a complex, may bond to spectators, and not if one of its ligands is their like. Any other bond to one counts as another species, and so as another step. Whether such a layer would form, or last at a process's temperature, isn't tested here.", "the_layer_alone_in_rev-vdW-DF2": {"copies_by_their_bonds": {"C to 1 Mo (×2); C to 2 Mo; O to 2 Mo (×2)": 3, "C to 2 Mo (×3); O to 2 Mo; O to 3 Mo": 1}}, "known_errors": ["Against 9 binding energies of H, O and small molecules on Ru, Rh and Ir, derived from measurements, the mean absolute error was 0.33 eV (29% of the mean size) in rev-vdW-DF2, 0.49 (43%) in r²SCAN+rVV10, 0.33 (29%) in optB88-vdW and 0.29 (25%) in RPBE. In rev-vdW-DF2, all of them were too strong. RPBE's error is mostly that of NH₃ and two alkanes, which it binds too weakly or not at all. In rev-vdW-DF2, 7 differences between them of over 0.2 eV (0.61 on average) were 25% off, and 100% had the right sign. So rev-vdW-DF2 missed our pass mark (0.2 eV and 25%, with differences under 50% off and 85% right in sign). Trends between faces are barely tested. No measured case had a halogen, a precursor or a large ligand, or was on Mo or a compound.", "That check is of clean faces. Among spectators only two values were checked, water's binding among O on Ru and CO's barrier to burning among O on Rh (with 0.44 of a layer, against the measured 0.5), and the mean absolute error was 0.18 eV (20% of the mean size) in rev-vdW-DF2, 0.33 (37%) in r²SCAN+rVV10, 0.18 (21%) in optB88-vdW and 0.27 (30%) in RPBE. These are too few for a pass.", "A lower arrangement may exist. A fragment that is no step's reactant has seldom had such a start.", "Of 161 random states and tops on covered faces, a search twice as long from another seed found one lower by over 0.1 eV for 29 (18%), by 1.12 eV at most, and only a higher one for 25. It found one for 1 of the 2 that had none.", "In 14 random cases with no spin in the narrower cells, VASP's r²SCAN+rVV10 gave the saddles' heights over their two ends within 0.008 eV of this program's on average (1.0% of their mean size), and 0.04 eV at worst."], "search": "The learned potential PET-MAD relaxed 69 starts, and then 32 changes to the lowest. Some were set aside, as a spectator broke up (10 starts). Another learned potential relaxed the lowest again. DFT relaxed 4 of the proposed structures.", "reaction": "H2O(g) → O* + H2(g)", "its_energy_eV": {"covered": {"rev-vdW-DF2": -1.8, "r²SCAN+rVV10": -2.03, "optB88-vdW": -1.75, "RPBE": -1.24, "range": "0.79 eV, 46% of their mean size (0.28 eV without RPBE)", "signs": "agree"}, "clean": {"rev-vdW-DF2": -1.82, "r²SCAN+rVV10": -1.92, "optB88-vdW": -1.91, "RPBE": -1.41}}, "rise_from_the_clean_face_eV": {"rev-vdW-DF2": 0.02, "r²SCAN+rVV10": -0.11, "optB88-vdW": 0.16, "RPBE": 0.17, "range": "0.28 eV, 243% of their mean size (0.27 eV without RPBE)", "signs": "differ"}, "in_rev-vdW-DF2": {"bonded": "O to 3 Mo", "bonded_on_the_clean_face": "O to 3 Mo", "bonds_to_the_slab_Å": {"O1–Mo(s)": [2.04, 2.05, 2.05]}, "bader_charge_e": -1.09, "work_function_eV": {"the_layer_alone": 3.74, "with_it": 3.68}, "wavenumbers_cm-1": "330 358 489", "to_the_nearest_spectators_Å": ["O1–C(l) 3.16", "O1–H(l) 3.57", "O1–H(l) 3.85"], "structure_Å": "O1 0.00 0.00 1.11; Mo(s) -1.35 0.96 -0.11; Mo(s) -0.34 -1.62 -0.09; Mo(s) 1.49 0.84 -0.03; C(l) 1.51 -1.87 3.16; H(l) -2.84 -1.24 2.88; H(l) -0.25 3.72 2.04"}, "notes": ["Some of the clean face's values are from a cell of another width."], "run_times": ["a search for a fragment's layers with the learned potential PET-MAD (212 atoms): 4,289 s on 16 vCPUs (AMD EPYC).", "anneals by molecular dynamics, and relaxations with a learned potential, and not DFT (156 atoms): 136 s on one shared H100.", "relaxations with a learned potential, and not DFT, 2 runs (156 to 157 atoms): 3 s each on one shared H100.", "rev-vdW-DF2 relaxation of a slab in our DFT code, 9 runs (156 to 157 atoms): 355 to 897 s each on 16 vCPUs (AMD EPYC, Intel Xeon).", "a run of our DFT code that needed more memory, 3 runs (156 to 157 atoms): 304 to 433 s each on 16 vCPUs (AMD EPYC).", "rev-vdW-DF2 single point on a slab in our DFT code, with a search for lower electronic states, 3 runs (156 to 157 atoms): 355 to 485 s each on 32 vCPUs (AMD EPYC).", "a search for a fragment's poses with the learned potential PET-MAD (101 atoms): 49 s on 16 vCPUs (AMD EPYC).", "a search for a fragment's poses among spectators with the learned potential PET-MAD (157 atoms): 808 s on 16 vCPUs (Intel Xeon).", "r²SCAN+rVV10 single point on a slab in our DFT code, with a search for lower electronic states, 2 runs (156 to 157 atoms): 356 to 420 s each on 16 vCPUs (AMD EPYC).", "optB88-vdW single point on a slab in our DFT code, with a search for lower electronic states, 2 runs (156 to 157 atoms): 179 to 193 s each on 16 vCPUs (AMD EPYC, Intel Xeon).", "RPBE single point on a slab in our DFT code, with a search for lower electronic states, 2 runs (156 to 157 atoms): 132 to 149 s each on 16 vCPUs (AMD EPYC).", "rev-vdW-DF2 single point on a slab in our DFT code, with a search for lower electronic states (156 atoms): 78 s on 16 vCPUs (AMD EPYC).", "rev-vdW-DF2 force constants of an adsorbate by finite differences in our DFT code (157 atoms): 293 s on 16 vCPUs (AMD EPYC)."]}